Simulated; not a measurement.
{"formula": "KCl", "space_group": "Fm-3m", "property": "relaxed structure and ground state", "method": {"name": "revPBE", "program": "dft", "in_general": "The crystal is relaxed with density functional theory in a plane-wave PAW code, using revPBE, a GGA functional, with spin. DFT starts from a learned potential's guess (PET-MAD or PET-OMat) where that lies near the starting structure, and from the starting structure too where the guess goes far. A few collinear magnetic orders are tried wherever a moment survives, and the relaxation keeps the starting symmetry unless such an order lowers it. All this is at 0 K, for perfectly ordered crystals, without zero-point energy, spin–orbit coupling, a Hubbard U or long-range dispersion forces."}, "structure": {"cell": {"a": 6.552}, "sites": [["K", "4a", 0, 0, 0], ["Cl", "4b", 0.5, 0.5, 0.5]], "relaxed_in": "revPBE", "starting_structure": "a measured one from the Crystallography Open Database", "before_relaxation": {"space_group": "Fm-3m", "cell": {"a": 6.288}, "sites": [["K", "4a", 0, 0, 0], ["Cl", "4b", 0.5, 0.5, 0.5]]}}, "values": {"volume_Å3_per_atom": 35.16, "density_g_per_cm3": 1.76, "formation_energy_eV_per_atom": -1.94, "band_gap_eV": 5.11, "least_direct_gap_eV": 5.11, "magnetic_order": "none"}, "measured": ["Measured at 298 K: a = 6.288 Å (Walker et al., American Mineralogist 89, 204, 2004; COD 9003112). The relaxed volume is 13.1% larger."], "notes_on_the_results": {"notes": ["Relaxed KCl: space group Fm-3m, 2 atoms in the primitive cell, 35.16 Å³ per atom, 1.76 g/cm³", "Neighbours: K has 6 Cl at 3.28 Å [KCl₆ octahedron]. Cl has 6 K at 3.28 Å.", "Formation energy: −1.940 eV per atom, from bcc K (space group Im-3m) and Cl₂ molecules.", "Magnetism: no moments survive from a start with parallel spins.", "Band gap (revPBE): 5.11 eV, direct, at Γ."]}, "run_times": {"this_calculation": ["revPBE single point (2 atoms, 5×5×5 k-mesh, spin-polarised): 3 s on 4 vCPUs (Intel Xeon).", "revPBE relaxation, 3 runs (2 atoms): from 3 s (8×8×8 k-mesh, 2 steps) to 6 s (5×5×5 k-mesh, 5 steps) on 4 vCPUs (Intel Xeon), summing to 14 s.", "revPBE single point with band energies, 2 runs (2 atoms, 5×5×5 k-mesh): 1 s (bands at 47 k-points) and 1 s (bands at 2 k-points) on 4 vCPUs (Intel Xeon).", "Together these used 76 vCPU-seconds."]}}